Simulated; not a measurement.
{"formula": "FeCoAl12", "space_group": "Amm2", "property": "pair of antisites", "of": {"defect": "Co and Fe on each other's sites", "charge": 0}, "method": {"name": "r²SCAN supercell, relaxed in a fixed cell", "program": "dft", "known_error": "It wasn't checked against measurement; in our tests larger cells changed it by up to 0.52 eV, and may change it by more where the two atoms aren't neighbours or leave their sites."}, "notes": ["Two nearby atoms of unlike elements, from among Al, Co and Fe, were exchanged in a supercell of 56 atoms that repeats every 9.8 Å, and all atoms were relaxed in the fixed cell.", "An element's sites are numbered in the order in which the structure lists them.", "The remaining notes are on the crystal's structure and ground state.", "r²SCAN puts the magnetic metals Cr, Fe and Co too low in energy beside many of their compounds, so one that has been made can seem unstable, most of all where that element is among its competing phases."], "structure": {"cell": {"a": 8.677, "b": 7.371, "c": 6.412}, "sites": [["Fe", "2a", 0, 0, 0], ["Co", "2b", 0.5, 0, 0.0762], ["Al", "4c", 0.1515, 0, 0.6866], ["Al", "4c", 0.3481, 0, 0.392], ["Al", "4d", 0, 0.1808, 0.3318], ["Al", "4e", 0.5, 0.1816, 0.745], ["Al", "8f", 0.2499, 0.1779, 0.0378]], "relaxed_in": "r²SCAN", "starting_structure": "a guess, made by putting other elements into another crystal's structure, and relaxing or resizing it with learned potentials"}, "values": {"energy_to_exchange_two_nearby_atoms_eV": 0.0}, "ground_state": {"method": "r²SCAN", "program": "dft", "energy_above_hull_meV_per_atom": 31, "magnetic_order": "none"}, "notes_on_the_results": {"notes": ["The cheapest pair is Co–Fe (4.37 Å), whose exchange takes 0.00 eV.", "The mean distance to the atoms that were nearest to each site goes from 2.52 to 2.51 Å with Fe on Co's site (10 Al, which end at 2.41 to 2.57 Å) and from 2.52 to 2.53 Å with Co on Fe's site (10 Al, which end at 2.41 to 2.60 Å).", "A learned potential (PET-OMat) gave DFT its first guess, and found no other low minimum by pushing the atoms around this pair, leaving aside any in which it goes back. Further pairs were relaxed only with that potential, which puts Al2–Co (2.42 Å), Al5–Co (2.55 Å), Al5–Fe (2.55 Å) and 11 more higher, though it can misrank them."]}, "run_times": {"this_property": ["The learned potential PET-OMat, relaxations of a supercell with an antisite pair (56 atoms, 15 defect positions): 40 s on 16 vCPUs (AMD EPYC).", "r²SCAN relaxation in a fixed cell, 2 runs (56 atoms, 3×3×3 k-mesh): 22 s (3 steps) and 31 s (4 steps) on 16 vCPUs (Intel Xeon).", "r²SCAN single point, 4 runs: from 16 s (14 atoms, 768 k-points) to 2.2 min (56 atoms, 192 k-points) on 16 vCPUs (Intel Xeon), summing to 5.7 min.", "r²SCAN single point (14 atoms, 108 k-points): 11 s on 4 vCPUs (Intel Xeon).", "Together these used 1.9 vCPU-hours.", "Its runs, timed or not, include those on the perfect crystal."]}}